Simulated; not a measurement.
{"formula": "U2Rh2Sn", "space_group": "P4/mbm", "property": "electric field gradients and quadrupole couplings", "method": {"name": "r²SCAN", "program": "dft", "known_error": "In our tests on 74 crystals, none a known magnet or with a U, 83 quadrupole couplings lay typically 10% from the measured ones, but small ones can be far off, and in four salts with nearly degenerate d orbitals Fe's Mössbauer splittings were mostly 1.6 to 3 times too large."}, "notes": ["The gradients are for atoms at rest. Vzz is the tensor's principal value of largest size.", "Spin–orbit coupling is left out, which can move the gradients at and beside U and Sn. In our tests it moved some heavy elements' by next to nothing, and Bi's in Bi₂Se₃ by over half.", "The gradients are those of the magnetic state, whose order, uneven filling of the orbitals or slight distortion can give a site a gradient or an asymmetry that the structure's symmetry forbids. Where it makes a site's atoms differ, the largest is given.", "The remaining notes are on the crystal's structure and ground state.", "A partly filled 5f shell has several states in r²SCAN, and a calculation can end in one that is up to 0.1 eV per atom above the lowest, with another gap and another ranking of the magnetic orders. In our tests, r²SCAN's volumes for metals with moments on uranium ran from 4% too small to 7% too large.", "DFT can miss strong correlation in the 5f bands of uranium, so the real states at the Fermi level may be quite different.", "r²SCAN can give a metal moments that are too large, or that the real one lacks, and can choose the wrong order."], "caution": "Some of these results are doubtful; see the notes after them.", "structure": {"cell": {"a": 7.573, "c": 3.675}, "sites": [["U", "4g", 0.1728, 0.6728, 0], ["Rh", "4h", 0.3647, 0.8647, 0.5], ["Sn", "2b", 0, 0, 0.5]], "relaxed_in": "r²SCAN", "starting_structure": "a calculated one from the Materials Project"}, "values": {"sites": {"U": {"Vzz_1e21_V_per_m2": null}, "Rh": {"Vzz_1e21_V_per_m2": 12.1, "asymmetry": 0.95, "Vzz_axis": "along c"}, "Sn": {"Vzz_1e21_V_per_m2": 6.59, "asymmetry": 0.0}}}, "ground_state": {"method": "r²SCAN", "program": "dft", "energy_above_hull_meV_per_atom": 32, "magnetic_order": "antiferromagnetic", "kind_of_order_is_decided_in_this_method": false}, "notes_on_the_results": {"notes": ["In 10²¹ V/m², Vzz comes out as +14.4 (asymmetry 0.09) at U. That isn't given as a value, since the f shell may be partly filled, and this calculation can't be relied on for which of its orbitals are filled.", "By Löwdin's projections, Rh's d orbitals hold 8.26 electrons, and dxy + dx²−y² − (dxz + dyz)/2 − dz² is 0.00, with z along the axis of Vzz. These counts move charge from anions to cations, so they compare only between sites with like neighbours, and to about 0.03 electron. A positive imbalance makes Vzz more positive, but uneven p orbitals, which aren't counted, often outweigh it.", "At Sn, a coarser mesh of k-points may change the gradient by up to a quarter, or by 0.04 × 10²¹ V/m² where it is small.", "Where the asymmetry is near 1, Vzz's sign and axis say little.", "The remaining notes are on the crystal's structure and ground state.", "The ground state's moments on uranium are the spins alone, without the orbital moments that spin–orbit coupling brings. The real moments on uranium, and their order, may be quite different, and in many such metals they vanish.", "The magnetic order is undecided, since the lowest states are too close to rank with confidence."]}, "run_times": {"this_property": ["r²SCAN single point with electric field gradients, 2 runs (20 atoms, spin-polarised): 1.9 min (256 k-points) and 2.8 min (500 k-points) on 16 vCPUs (AMD EPYC).", "r²SCAN single point (20 atoms, 256 k-points, spin-polarised): 2.0 min on 16 vCPUs (AMD EPYC).", "Together these used 1.8 vCPU-hours."]}}